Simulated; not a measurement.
{"material": "amorphous W₆₈Fe₁₆Mo₁₆", "nominal_atomic_percent": {"Fe": 16.0, "Mo": 16.0, "W": 68.0}, "how_its_cells_were_made": "The learned potential PET-OMat-S 1.0 cooled 6 melts of about 100 atoms (starting temperature 2800 to 2900 K) at 22 to 65 K/ps, with its pressure corrected to DFT's, to 45% of their starting temperature, and then to 300 K in a few ps. VASP, in r²SCAN at one k-point, with collinear spin from a ferromagnetic start, then relaxed each glass's atoms and volume at 0 K. So fast a quench leaves more disorder than a real glass has, and the composition may really crystallise or unmix.", "cell": "Number 2 of 6. One cell's values scatter about the glass's.", "atoms_in_the_cell": {"Fe": 16, "Mo": 16, "W": 68}, "structure": {"method": "A learned potential's quench, relaxed in r²SCAN by VASP.", "cubic_cell_side_angstrom": 11.59, "positions_angstrom": {"Fe": [[4.91, 9.63, 8.76], [10.08, 5.01, 11.14], [7.49, 2.14, 2.76], [7.95, 6.47, 2.02], [11.23, 4.3, 5.96], [6.18, 1.01, 1.07], [11.25, 0.27, 4.21], [3.58, 7.12, 5.51], [9.51, 7.42, 9.41], [6.53, 8.07, 0.93], [3.37, 11.17, 9.44], [2.94, 5.57, 9.32], [8.35, 4.62, 5.99], [2.55, 2.28, 0.81], [8.59, 0.0, 3.74], [0.37, 10.64, 6.38]], "Mo": [[9.5, 0.01, 6.2], [9.31, 4.04, 1.9], [1.31, 8.35, 5.27], [2.29, 0.64, 7.55], [5.37, 0.91, 8.41], [3.63, 4.62, 6.81], [6.9, 4.21, 0.61], [3.73, 11.57, 2.12], [5.41, 0.61, 3.95], [9.71, 2.85, 7.17], [10.13, 1.43, 2.25], [10.22, 9.51, 4.75], [1.04, 8.22, 1.0], [10.7, 10.25, 1.76], [1.39, 5.41, 4.63], [1.24, 3.47, 7.88]], "W": [[11.16, 0.92, 8.09], [10.54, 6.81, 6.1], [2.43, 4.38, 2.0], [0.83, 1.92, 5.69], [2.86, 2.4, 3.77], [4.04, 9.48, 4.23], [11.54, 8.41, 7.93], [6.11, 10.19, 2.31], [1.59, 6.45, 7.35], [5.1, 10.07, 11.31], [5.77, 3.17, 4.86], [6.44, 3.34, 7.52], [3.61, 2.89, 9.0], [8.41, 9.32, 11.35], [7.2, 1.23, 5.98], [2.65, 6.35, 0.24], [0.42, 6.69, 10.3], [2.04, 10.65, 0.2], [5.9, 5.77, 5.93], [9.89, 7.38, 0.74], [0.94, 10.57, 9.09], [2.62, 7.07, 3.05], [8.46, 8.88, 2.71], [4.75, 11.03, 6.34], [7.14, 9.99, 4.88], [4.18, 4.23, 11.28], [1.42, 1.45, 10.23], [8.12, 7.19, 4.81], [4.19, 1.04, 11.19], [2.43, 11.48, 4.83], [0.11, 3.26, 3.45], [1.44, 9.79, 3.03], [5.73, 7.54, 3.61], [5.83, 8.47, 6.42], [8.81, 8.78, 6.97], [11.16, 9.15, 10.75], [8.39, 1.37, 8.77], [10.58, 0.31, 11.03], [1.32, 4.22, 10.58], [8.62, 2.26, 11.53], [9.27, 2.62, 4.55], [4.19, 5.03, 4.02], [9.53, 10.31, 8.97], [11.5, 2.9, 0.66], [5.68, 5.2, 9.19], [8.35, 11.46, 1.27], [4.94, 2.95, 2.09], [6.98, 8.43, 9.25], [7.13, 10.7, 7.65], [3.96, 2.03, 6.26], [11.13, 7.61, 3.33], [5.03, 5.91, 1.61], [7.75, 6.38, 7.73], [7.15, 11.45, 10.39], [7.07, 4.79, 3.45], [6.16, 2.57, 10.26], [4.31, 7.16, 7.99], [3.79, 8.69, 1.42], [8.29, 4.23, 9.44], [9.96, 5.33, 3.96], [2.8, 9.28, 7.17], [0.19, 5.62, 1.59], [10.64, 2.91, 9.72], [2.58, 8.56, 9.95], [7.62, 6.39, 10.94], [4.86, 7.28, 10.67], [10.72, 5.3, 8.39], [1.13, 0.77, 2.12]]}}, "density": {"method": "The volume that VASP's r²SCAN gave after the learned potential's quench.", "known_error": "Against 31 measured amorphous metals it was 3% high on average, and its root-mean-square error in a change was 9%.", "g_per_cm3": 15.9}}